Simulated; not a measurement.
{"formula": "Ti5BBi3", "space_group": "P6_3/mcm", "property": "optical response and colour of a metal", "method": {"name": "r²SCAN", "program": "dft", "known_error": "In our tests on 21 metals, its reflectance near 633 nm missed the measured one by 4 percentage points in the median, but by 19 to 28 in copper, TiN and AuAl₂, and in an earlier test by 38 in VN."}, "notes": ["The spectrum is that of independent particles, without local fields or spin–orbit coupling. The free electrons' damping isn't calculated, but taken as 0.1 eV. The transitions between bands are smeared by 0.1 eV, and their lifetimes, which would smooth peaks and dips, are left out.", "A reflectance is a flat surface's at normal incidence, and the colour is that of its mirror reflection in daylight. They and ε are means over polarisations. The film is free-standing and has that mean ε, and the sunlight is AM1.5G. The sphere is far smaller than the wavelength, and a value for a range is a mean over photon energy.", "The lowest plasmon is taken as the first energy at which ε₁ rises through zero with an ε₂ under 2, or under 5 if that zero is sharp. The strongest peak of energy loss can lie far higher. Over 8 eV ε₁ often grazes zero, so the plasmon can be many eV wide, and another zero could have counted. Its energy hasn't been tested against measurement."], "structure": {"cell": {"a": 8.264, "c": 5.524}, "sites": [["Ti", "4d", "1/3", "2/3", 0], ["Ti", "6g", 0.2196, 0, 0.25], ["B", "2b", 0, 0, 0], ["Bi", "6g", 0.604, 0, 0.25]], "relaxed_in": "r²SCAN", "starting_structure": "a calculated one from the Alexandria database"}, "values": {"unscreened_plasma_energy_of_free_electrons_eV": 1.89, "least_unscreened_plasma_energy_over_polarisations_eV": 1.74, "polarisation_of_plasmon_and_onset": "along c", "lowest_plasmon_eV": 16.63, "interband_onset_eV": null, "reflectance_percent": {"450 nm": 47, "550 nm": 48, "633 nm": 54, "650 nm": 55}, "permittivity_at_633_nm": {"ε1": 0.94, "ε2": 23}, "interband_ε2": {"0.5 eV": 75, "0.75 eV": 42, "1 eV": 31, "1.25 eV": 29, "1.5 eV": 25, "2 eV": 21, "3 eV": 15, "5 eV": 13}, "colour_CIELAB": {"L*": 76, "a*": 2, "b*": 2, "C*": 2}, "sunlight_absorbed_by_an_opaque_piece_percent": 46, "daylight_through_a_10_nm_film_percent": 23, "width_of_hyperbolic_range_eV": 0.0, "absorption_of_a_small_sphere_in_water_um2_per_um3": {"400 to 700 nm": 13, "700 to 1350 nm": 4.9}, "mean_interband_ε2_from_800_to_2500_nm": 37}, "ground_state": {"method": "r²SCAN", "program": "dft", "energy_above_hull_meV_per_atom": 65, "magnetic_order": "none"}, "notes_on_the_results": {"notes": ["The free electrons' plasma energy is 1.89 eV (1.7 across c and 2.2 along c). The plasmon is given for light polarised along c, where the crystal conducts best. That polarisation's ε₁ first rises through zero at 0.14 eV, but with an ε₂ of 235 that is too damped to count as a plasmon. The lowest zero that is sharp, or has little loss, is the plasmon at 16.63 eV.", "For light polarised along c, the ε₂ of the transitions between bands is already over 1 at 0.3 eV, the lowest energy that is looked at, so no onset is given. A clear window, in which it stays under 1 just above the plasmon, is looked for only where the plasmon lies under 5 eV.", "At 633 nm, by axis, ε is 1.8 + 19i across c and −0.79 + 30i along c. Depending on the polarisation, it reflects 51% across c and 60% along c, a contrast of 9 points.", "The absorption of a small sphere of it in water has no strong, clear peak between 0.5 and 5 eV, but rises to 40 μm² per μm³ by 5 eV. The sphere's plasmon needs ε₁ near −3.5 and a small ε₂.", "From 3.29 eV to 4.90 eV, ε₁ is negative for one polarisation and positive for another, and that is the widest of several such stretches. But to count as hyperbolic it has to be larger in size than ε₂ in both, and no such range is 0.05 eV wide. Within that stretch it comes nearest at 4.25 eV, where ε is 2.8 + 13i across c and −2.3 + 11i along c."]}, "run_times": {"this_property": ["r²SCAN single point with independent-particle optics (18 atoms, 216 k-points, 255 bands, k·p interpolation between the k-points): 3.1 min on 4 vCPUs (Intel Xeon)."]}}